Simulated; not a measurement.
{"formula": "Ti2Cu3Al3", "space_group": "Pmmm", "property": "plasma frequency and Fermi velocity", "method": {"name": "r²SCAN", "program": "The DFT code and BoltzTraP2 26.3.1", "known_error": "In our tests on 28 metals, its plasma frequencies missed the measured ones by 13% in the median and were mostly too high, most of all in the magnets Fe and FeSn, at 1.7 and 2.6 times the measured."}, "notes": ["BoltzTraP2 interpolated the bands from 765 irreducible k-points. The sums over the Fermi surface are at 300 K, without spin–orbit coupling. The plasma frequency is Drude's, unscreened. All electrons are taken to have one mean free path λ, which isn't calculated. Correlations that make electrons heavier are left out.", "These are the figures of the magnetic order that is given, and can change much with that order."], "caution": "The crystal's structure or ground state is in some doubt; see the notes after the results.", "values": {"plasma_frequency_eV": 3.35, "rms_fermi_velocity_1e5_m_per_s": 3.09, "resistivity_times_mean_free_path_1e-16_ohm_m2": 14.5, "lowest_plasma_frequency_eV": 2.78, "highest_plasma_frequency_eV": 3.64, "resistivity_times_mean_free_path_along_best_axis_1e-16_ohm_m2": 12.1, "resistivity_times_mean_free_path_along_worst_axis_1e-16_ohm_m2": 20.6}, "structure": {"cell": {"a": 3.834, "b": 3.909, "c": 7.531}, "sites": [["Ti", "2q", 0, 0, 0.2492], ["Cu", "1b", 0.5, 0, 0], ["Cu", "2t", 0.5, 0.5, 0.2498], ["Al", "1d", 0.5, 0, 0.5], ["Al", "1e", 0, 0.5, 0], ["Al", "1g", 0, 0.5, 0.5]], "relaxed_in": "r²SCAN", "starting_structure": "a calculated one from the Alexandria database"}, "ground_state": {"method": "r²SCAN", "program": "dft", "energy_above_hull_meV_per_atom": 99, "magnetic_order": "antiferromagnetic", "kind_of_order_is_decided_in_this_method": false}, "notes_on_the_results": {"notes": ["The plasma frequency is 3.64 eV along a, 3.58 along b and 2.78 along c, with a root mean square of 3.35. On their own k-mesh, these sums have 0.64 states per eV and atom at the Fermi level.", "The resistivity times λ is 12.1 × 10⁻¹⁶ Ω m² along a, 13.2 along b and 20.6 along c, with a harmonic mean of 14.5.", "The remaining notes are on the crystal's structure and ground state.", "The magnetic order is undecided, since the lowest states are too close to rank with confidence. Only some starts reach its moments, and DFT often gives such a metal moments that the real one lacks, so this one's may not be real."]}, "run_times": {"this_property": ["r²SCAN single point with band energies, 6 runs (8 atoms, 800 k-points, spin-polarised): from 25 s (bands at 125 k-points) to 34 s (bands at 320 k-points) on 16 vCPUs, summing to 2.9 min.", "BoltzTraP2, band interpolation and Boltzmann transport, 3 runs (8 atoms, 14 bands): from 6 s (125 irreducible k-points) to 9 s (765 irreducible k-points) on 4 vCPUs (AMD EPYC), summing to 23 s.", "Together these used 47 vCPU-minutes."]}}